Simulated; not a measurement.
{"formula": "K3NdSm2Se6", "space_group": "C2/m", "property": "effective masses", "method": {"name": "r²SCAN+rVV10 without spin–orbit coupling or phonons, as the bare bands' conductivity masses, averaged over each edge's carriers at 300 K", "program": "Our DFT code and BoltzTraP2 26.3.1", "known_error": "We have no test with 4f electrons in the core, and in our tests against HSE06 with spin–orbit coupling, r²SCAN's mean masses were 8% off for the electrons of 12 semiconductors and 13% off for the holes of nine, which were mostly too light."}, "notes": ["A carrier's mass is the harmonic mean over directions.", "The distance to the next band is the least at one k-point, among the states within 0.1 eV of the edge.", "Real 4f levels, which are left out, can lie within the gap, and then take the place of a band edge.", "Spin–orbit coupling splits a degenerate valence top, and can make the holes' density-of-states mass lighter.", "Coordinates of k are in the reciprocal axes of the conventional cell.", "The remaining notes are on the crystal's structure and ground state.", "Nd and Sm are calculated as trivalent, with their 4f electrons held in the core, so those moments and levels are left out. Their PAW files are pslibrary's, regenerated with an added f projector that was set by agreement with VASP.", "Sm's empty 4f level may really lie below the conduction band, and narrow the gap.", "The gap in r²SCAN+rVV10 is usually too narrow, unless a real 4f level lies inside it."], "values": {"electron_mass_mₑ": 0.53, "electron_masses_by_direction_mₑ": {"along b": 0.46, "along a": 0.46, "normal to the ab plane": 0.72}, "electron_density_of_states_mass_mₑ": 1.3, "effective_density_of_conduction_states_at_300_K_per_cm3": 3.8e+19, "conduction_bottom_at": "zone-boundary point k = (0, 1, 0)", "distance_to_the_next_conduction_band_eV": 0.37, "hole_mass_mₑ": 0.72, "hole_masses_by_direction_mₑ": {"along b": 0.53, "along a": 0.53, "normal to the ab plane": 2.7}, "hole_density_of_states_mass_mₑ": 1.4, "effective_density_of_valence_states_at_300_K_per_cm3": 4e+19, "valence_top_at": "Γ", "distance_to_the_next_valence_band_eV": 0.0}, "structure": {"cell": {"a": 7.403, "b": 12.82, "c": 7.958, "beta": 108.07}, "sites": [["K", "2a", 0, 0, 0], ["K", "4g", 0, 0.334, 0], ["Nd", "2d", 0, 0.5, 0.5], ["Sm", "4h", 0, 0.1668, 0.5], ["Se", "4i", 0.2343, 0, 0.7125], ["Se", "8j", 0.2393, 0.3317, 0.7127]], "relaxed_in": "r²SCAN+rVV10", "starting_structure": "a calculated one from the Alexandria database"}, "ground_state": {"method": "r²SCAN+rVV10", "program": "our DFT code", "energy_above_hull_meV_per_atom": 1, "magnetic_order_without_4f_moments": "none"}, "notes_on_the_results": {"notes": ["Two bands meet at the valence top, to within 5 meV."]}, "run_times": {"this_property": ["Our DFT code, r²SCAN+rVV10 single point with band energies, 6 runs (12 atoms, 3×3×3 k-mesh): from 8 s (bands at 53 k-points) to 51 s (bands at 265 k-points) on 16 vCPUs (Intel Xeon), summing to 2.6 min.", "BoltzTraP2, band interpolation and Boltzmann transport (12 atoms, 6 bands, 772 irreducible k-points): 44 s on 4 vCPUs (AMD EPYC).", "Together these used 45 vCPU-minutes."]}}